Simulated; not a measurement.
{"material": "amorphous Si₂N₂O", "defect": "Gd in place of Si", "method": "These results are calculated by density functional theory, in the hybrid HSE06 unless a key names another functional. The film is modelled by 6 periodic cells, with no surface, which were chosen from 32 for a low energy, a wide gap and few dangling bonds. First the learned potential PET-MAD-S 1.6 quenched 1 from the melt at about 60 K/ps, with springs to keep hot anions from pairing; learned NEP potentials quenched 5 from the melt at about 4 K/ps and a chosen density, with springs against gas molecules, and the learned PET-MAD-S 1.6 annealed those. r²SCAN then aged each by keeping whichever of over 100 local disturbances lowered it, and r²SCAN+rVV10 relaxed it to zero stress. Plain r²SCAN then relaxed its atoms once more. Each site is a random Si atom of a cell. The film only relaxes about the defect, and isn't melted or annealed with it, so an impurity that was there during growth may be bonded otherwise. Our plane-wave PAW DFT code relaxed each charge at fixed volume and spin, first in r²SCAN (500 eV) from distorted starts and from the neighbouring charges' structures, and then in HSE06 (450 eV) from the best of those, at the k-point (¼, ¼, ¼), with Γ too for the band edges. Spin–orbit coupling and zero-point motion are left out. Charged cells have Kumagai and Oba's correction, and vertical levels that of Gake et al., both in our own code, with the film's dielectric constants from perturbation theory in r²SCAN, at Γ in one to three of its cells.", "known_error": "In our tests, mostly on vacancies, H and main-group guests in oxides and nitrides, a site's thermodynamic level in HSE06 moved by 0.05 eV in VASP at the same structures (root mean square), by 0.2 in a cell four times as large, and by 0.2 with 60% more starts, which moved a mean of six sites by 0.1. Most hardly moved, and a few by 1 eV or more. Those starts moved HSE06's vertical levels by 0.4 eV, and formation energies in both HSE06 and r²SCAN by 0.2, apart from two sites in Si₃N₄. Where we compared them, HSE06's gaps of such cells lay from about 1.5 eV under measured ones (SiO₂ and AlN) to about 1 over (Nb₂O₅), so whether a level near an edge is in a real film's gap isn't settled.", "check_against_measurements": "We found no measured level of an identified defect in an amorphous nitride. In HSE06, eleven vertical levels in amorphous oxides were 0.9 eV from measured absorption, photoemission and detrapping energies (root mean square), which misses our bar of 0.6, though an absorption also has the attraction that these leave out. The error in a change was 1.2 eV, against 2.1 for predicting none. HSE06's thermodynamic levels in two silicate glasses failed against redox potentials in melts: under 80% of pairs were in order, and changes were worse than predicting none. A melt compensates each charge and these cells don't, and the errors follow the defect's charge, by about 1 eV for each unit.", "warnings": ["Where a relaxed state has an unpaired hole on the film's anions, its spin was only tried parallel to the 4f shell's."], "definitions": "A level is the Fermi level at which two relaxed charges are equal in energy, whatever barrier lies between them. A vertical level keeps the atoms of its first charge, and has no attraction between electron and hole. Each method's edges are its own highest filled and lowest empty levels of the same cell with nothing added. They can be tail states, and they and the film's own traps can lie on the miscoordinated atoms that a fast quench leaves. U is the level at which a charge gains an electron less that at which it loses one. It is given only at sites where every carrier is on or beside the defect, and the spin on the Gd changes in both steps with no bond between anions made or broken, so its mean needn't be the difference of the mean levels. A carrier counts as spread if under about half of it lies in a sphere of 15 atoms' volume. So small a cell can't hold a shallow, hydrogen-like state. A state with no unpaired electron is spin-restricted. Each method has its own state of each charge, which is the lowest that it found, except that one with a spread carrier has to be 0.7 eV lower to count, and one with a carrier trapped elsewhere 0.5 eV. Charges that weren't tried can be lower, as the film itself can trap further carriers. A bond is any contact within 0.45 Å of the covalent radii's sum that no third atom bridges at over 80°. Formation energies have the Fermi level at the method's own valence edge, and exchange atoms with hcp Gd and Si. They leave out what the glass itself gained, where undoing the defect shows a gain. If the Gd held all the change, its formal valence would be the charge plus 4. An atom's spin or share is that in its Voronoi cell.", "charges_tried": ["0", "−1"], "site": "4 of 6", "place_angstrom": [7.82, 0.76, 1.75], "bonds_of_the_Si_that_was_there_in_r2scan": "O at 1.59, O at 1.61, N at 1.70, N at 1.73 Å", "the_host_cells_atoms_by_number_of_bonds_in_r2scan": {"N": {"2": 1, "3": 42, "4": 1}, "O": {"2": 21, "3": 1}, "Si": {"4": 43, "5": 1}}, "structure_before_relaxing_made_from_the_r2scan_host": {"lattice_angstrom": [[10.914, -0.054, 0.13], [-0.053, 10.966, 0.241], [0.13, 0.241, 10.804]], "positions_angstrom": {"N1": [7.07, 7.89, 7.65], "N2": [8.35, 8.56, 3.06], "N3": [9.15, 5.31, 3.82], "N4": [4.66, 2.95, 1.29], "N5": [0.16, 7.31, 9.92], "N6": [0.18, 7.77, 3.77], "N7": [9.4, 1.36, 2.13], "N8": [4.72, 7.59, 9.45], "N9": [7.15, 4.11, 5.3], "N10": [1.96, 6.48, 0.44], "N11": [10.13, 6.5, 1.86], "N12": [2.48, 6.41, 8.42], "N13": [0.32, 10.53, 9.38], "N14": [7.04, 9.57, 5.29], "N15": [10.69, 0.41, 7.08], "N16": [4.58, 2.88, 9.33], "N17": [0.65, 8.8, 1.21], "N18": [1.11, 5.06, 3.79], "N19": [4.57, 0.67, 7.57], "N20": [6.7, 1.43, 5.86], "N21": [6.26, 9.37, 9.93], "N22": [10.74, 10.15, 3.73], "N23": [9.74, 8.45, 8.15], "N24": [2.72, 9.41, 2.91], "N25": [6.81, 4.29, 10.28], "N26": [9.08, 0.67, 4.9], "N27": [0.22, 2.04, 4.36], "N28": [8.83, 8.58, 10.92], "N29": [4.14, 2.86, 6.56], "N30": [2.09, 1.67, 8.58], "N31": [4.63, 4.91, 4.65], "N32": [6.81, 4.12, 2.55], "N33": [9.22, 5.74, 6.67], "N34": [9.28, 2.9, 6.58], "N35": [4.42, 7.42, 1.33], "N36": [1.86, 0.17, 0.3], "N37": [9.03, 4.03, 0.93], "N38": [4.16, 11.0, 5.42], "N39": [3.83, 0.69, 2.48], "N40": [4.1, 5.25, 10.42], "N41": [7.07, 0.14, 3.15], "N42": [5.15, 9.08, 3.41], "N43": [2.75, 3.19, 3.56], "N44": [4.99, 5.14, 7.8], "O45": [4.12, 9.87, 0.55], "O46": [9.26, 8.27, 5.68], "O47": [2.71, 5.19, 6.16], "O48": [7.08, 1.91, 0.96], "O49": [8.5, 10.62, 9.13], "O50": [2.2, 10.32, 7.25], "O51": [0.53, 4.55, 7.42], "O52": [0.39, 3.21, 2.02], "O53": [0.66, 7.03, 6.59], "O54": [3.16, 6.91, 3.8], "O55": [2.4, 3.08, 10.89], "O56": [7.64, 10.5, 0.95], "O57": [7.62, 6.35, 1.67], "O58": [9.33, 3.99, 8.99], "O59": [6.92, 3.19, 7.84], "O60": [5.27, 2.46, 3.88], "O61": [7.24, 6.82, 5.12], "O62": [8.61, 6.26, 9.69], "O63": [4.64, 9.01, 7.33], "O64": [10.91, 2.27, 10.65], "O65": [2.31, 8.95, 9.78], "O66": [3.49, 5.1, 2.18], "Si67": [10.14, 1.57, 5.9], "Si68": [4.92, 8.69, 10.79], "Si69": [10.18, 0.81, 3.57], "Si70": [3.12, 10.66, 1.51], "Si71": [9.83, 4.28, 7.47], "Si72": [10.1, 2.67, 1.21], "Si73": [4.06, 10.4, 3.85], "Si74": [8.49, 4.71, 10.17], "Si75": [4.24, 4.56, 6.29], "Si76": [7.34, 8.14, 6.09], "Si77": [5.95, 3.99, 4.05], "Si78": [0.45, 7.12, 0.78], "Si79": [3.76, 2.05, 8.1], "Si80": [3.02, 5.13, 3.75], "Si81": [7.46, 0.29, 4.84], "Si82": [9.49, 7.61, 9.65], "Si83": [1.08, 3.31, 3.5], "Si84": [1.27, 9.93, 10.63], "Si85": [4.96, 1.43, 6.0], "Si86": [6.85, 9.4, 3.58], "Si87": [3.91, 3.59, 10.72], "Si88": [3.82, 10.33, 7.02], "Si89": [7.53, 2.85, 6.39], "Si90": [4.01, 2.37, 2.79], "Si91": [1.83, 7.37, 9.63], "Si92": [4.12, 6.09, 8.93], "Si93": [8.19, 5.49, 5.26], "Si94": [9.91, 10.19, 8.44], "Si95": [9.74, 8.76, 4.12], "Si96": [0.96, 9.08, 2.88], "Si97": [5.79, 8.5, 8.45], "Si98": [8.3, 4.97, 2.28], "Si99": [8.69, 7.56, 1.66], "Si100": [5.88, 3.93, 8.82], "Si101": [3.5, 6.02, 0.91], "Si102": [1.57, 5.78, 7.13], "Si103": [6.31, 3.32, 1.07], "Si104": [1.55, 1.88, 10.25], "Si105": [3.93, 7.98, 2.88], "Si106": [10.0, 7.32, 6.88], "Si107": [7.79, 9.88, 10.4], "Si108": [1.26, 0.34, 7.84], "Si109": [10.73, 6.05, 3.49], "Gd110": [7.82, 0.76, 1.75]}}, "gap_in_hse06_ev": 4.78, "gap_in_r2scan_ev": 3.81, "levels": [{"charges": "0/−1", "above_valence_edge_in_hse06_ev": 0.94, "below_conduction_edge_in_hse06_ev": 3.84, "above_valence_edge_in_r2scan_ev": 0.41, "notes_on_hse06": ["Here a carrier lies mainly on the film's atoms beyond the defect's first neighbours at charge 0, in a trap that the film has anyway or that the defect made."]}], "states_in_hse06": [{"charge": "0", "unpaired_electrons": 8, "carriers": "some trapped elsewhere in the film", "lowest_of_the_charges_tried_at_fermi_levels": "below 0.94 eV", "formation_energy_in_r2scan_ev": 2.68, "bonds_of_the_added_Gd": "O at 2.00, O at 2.07, N at 2.21, N at 2.25 Å", "atoms_with_most_spin": [{"atom": "Gd110", "spin": 6.98}, {"atom": "N43", "spin": 0.82, "from_the_added_atom_angstrom": 5.9, "bonds": "Si at 1.69, Si at 1.70 Å"}], "other_minima": [{"uncorrected_energy_over_this_in_hse06_ev": 0.34, "unpaired_electrons": 8}, {"uncorrected_energy_over_this_in_hse06_ev": 0.37, "unpaired_electrons": 8}], "unpaired_electrons_tried_in_either_method": [8], "starts": {"HSE06": 3, "r²SCAN": 9}, "largest_force_ev_per_angstrom": 0.043, "relaxed_positions_of_atoms_that_moved_over_0.15_angstrom": {"N1": [6.82, 7.59, 7.59], "N7": [9.97, 1.41, 2.07], "N8": [4.51, 7.56, 9.45], "N14": [7.19, 9.49, 5.41], "N17": [0.43, 8.84, 1.15], "N18": [1.23, 5.1, 3.93], "N21": [6.18, 9.2, 9.76], "N24": [2.65, 9.29, 2.64], "N25": [6.76, 4.51, 10.23], "N26": [9.09, 0.74, 4.76], "N38": [4.33, 11.06, 5.43], "N39": [4.05, 0.59, 2.4], "N41": [6.66, 0.09, 3.46], "N43": [2.65, 2.84, 3.3], "O48": [6.97, 2.02, 0.5], "O49": [8.46, 10.6, 9.28], "O50": [2.17, 10.42, 7.15], "O52": [0.37, 3.67, 2.04], "O54": [3.23, 7.1, 3.93], "O55": [2.48, 2.97, 10.98], "O56": [7.07, 9.98, 1.03], "O64": [11.03, 2.45, 10.6], "O66": [3.34, 5.13, 2.35], "Si69": [10.39, 0.82, 3.56], "Si72": [10.28, 2.81, 1.19], "Si73": [4.88, 10.7, 3.85], "Si76": [7.28, 8.0, 6.13], "Si80": [3.05, 5.48, 3.93], "Si81": [7.48, 0.24, 4.99], "Si86": [6.91, 9.28, 3.69], "Si90": [4.11, 2.27, 2.67], "Si97": [5.61, 8.36, 8.37], "Si107": [7.63, 9.69, 10.41]}}, {"charge": "−1", "unpaired_electrons": 7, "carriers": "on or beside the defect", "lowest_of_the_charges_tried_at_fermi_levels": "above 0.94 eV", "formation_energy_in_r2scan_ev": 3.09, "correction_included_in_hse06_ev": 0.01, "bonds_of_the_added_Gd": "O at 2.01, O at 2.07, N at 2.19, N at 2.23 Å", "atoms_with_most_spin": [{"atom": "Gd110", "spin": 6.98}], "unpaired_electrons_tried_in_either_method": [7], "starts": {"HSE06": 1, "r²SCAN": 10}, "largest_force_ev_per_angstrom": 0.03, "relaxed_positions_of_atoms_that_moved_over_0.15_angstrom": {"N1": [6.92, 7.68, 7.66], "N7": [9.87, 1.37, 2.05], "N8": [4.56, 7.61, 9.46], "N14": [7.17, 9.46, 5.41], "N17": [0.42, 8.84, 1.15], "N20": [6.76, 1.41, 6.02], "N24": [2.61, 9.28, 2.67], "N25": [6.75, 4.58, 10.22], "N26": [9.03, 0.73, 4.76], "N38": [4.31, 11.07, 5.47], "N41": [6.57, 0.06, 3.51], "O48": [6.91, 2.07, 0.35], "O52": [0.46, 3.49, 2.01], "O56": [7.24, 10.18, 1.03], "O64": [11.01, 2.4, 10.57], "Si72": [10.28, 2.75, 1.18], "Si73": [4.79, 10.71, 3.88], "Si76": [7.35, 7.99, 6.17], "Si81": [7.44, 0.21, 5.01], "Si85": [5.03, 1.42, 6.15], "Si86": [6.83, 9.26, 3.71], "Si103": [6.28, 3.42, 0.92], "Si107": [7.67, 9.78, 10.43], "Gd110": [7.72, 0.97, 1.82]}}]}